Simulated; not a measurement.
{"formula": "CuGaSe2", "space_group": "I-42d", "property": "point defect", "of": {"defect": "Mn on Cu's site"}, "method": {"name": "DD-RSH-CAM supercell at one k-point, with the atoms relaxed from where r²SCAN left them after a search in PBEsol, and corrected for its size, with r²SCAN's changes of energy in a larger supercell of 128 atoms", "program": "VASP 6.6.1, with our DFT code for the band gap and the permittivities, and pydefect 0.10.1 for the correction", "known_error": "Only four levels of V to Ni in semiconductors were checked, which were 0.5 eV from measured ones on average and up to 1.2; those tests had no larger supercell and no relaxation in the hybrid."}, "notes": ["Charges from +4 to −2 were calculated, in a supercell of 48 atoms whose images lie 10.5 Å apart. There, at one mean-value k-point, away from Γ, VASP relaxed 34 defect structures with PBEsol, and then, with r²SCAN, the best at each charge that the defect held. A relaxation stops, often at its first step in the second functional, once it is predicted to gain under 4 meV more in the first or 8 meV in the second, and that gain is counted. One that runs out of steps may have up to 50 meV left. The size correction (after Kumagai and Oba) uses a static permittivity of 11.7 to 12.5 by axis.", "Where Mn has a partly filled d or f shell, its levels are less sure, since its starting structures and spins are r²SCAN's, and a hybrid too can misplace such a shell.", "Only the nearest neighbours are listed, so longer bonds may be left out.", "The remaining notes are on the crystal's structure and ground state.", "r²SCAN puts Cu's and Ag's filled d levels too high, so such a compound's gap is typically 0.6 to 1.1 eV too narrow, and can close."], "caution": "Some of these results are doubtful; see the notes after them.", "values": {"host_band_gap_eV": 2.01, "stable_charges": [1, 0], "further_charges_may_be_stable": true, "transition_levels": [{"charges": "+1/0", "above_valence_band_eV": null, "below_conduction_band_eV": null}]}, "structure": {"cell": {"a": 5.608, "c": 11.099}, "sites": [["Cu", "4a", 0, 0, 0], ["Ga", "4b", 0, 0, 0.5], ["Se", "8d", 0.2464, 0.25, 0.125]], "relaxed_in": "r²SCAN", "starting_structure": "a measured one from the Crystallography Open Database"}, "ground_state": {"method": "r²SCAN", "program": "our DFT code", "energy_above_hull_meV_per_atom": 0, "magnetic_order": "none"}, "notes_on_the_results": {"notes": ["VASP then relaxed the perfect cell and five of the defect's structures in DD-RSH-CAM, on the same lattice. The perfect cell's atoms moved by up to 0.09 Å, which gained 0.29 eV, and the defect's structures were given the same moves beforehand. The valence-band top is the perfect cell's highest level, moved by r²SCAN's step from its k-point to the true top. The gap of 2.01 eV is DD-RSH-CAM's by our DFT code on r²SCAN's structure, plus the 0.13 eV by which relaxing widened it at the cell's k-point. DD-RSH-CAM's share of exact exchange falls from 100% at short range to 10% at long range, which is the inverse of the crystal's electronic permittivity, and is half way between at 0.4 Å. In our tests DD-RSH-CAM gives Cu₂O its measured gap, but makes those of CuCl, CuBr and CuI 0.5 to 0.8 eV too wide.", "With r²SCAN, VASP also relaxed the states that are stable or nearly so in a larger supercell, of 128 atoms whose images lie 15.8 Å apart, and corrected them likewise. That changed their energies by +0.02 eV at +1. DD-RSH-CAM wasn't run in that cell, and its energies at those charges are given the same changes.", "As the Fermi level rises through the gap, the defect's charge goes from +1 to 0. (+1/0) isn't settled: at a charge of 0, a further electron may well be held like the one before it, but this method can't show by how much. It isn't known whether the defect can turn negative.", "Counting from the valence-band top, the study from r²SCAN's energies, in HSE06's gap of 1.3 eV, has (+1/0) not settled.", "At a charge of +1, with five unpaired electrons and 98% of the atoms' spin on one Mn, it has 4 Se at 2.54 Å, where Cu had 4 Se at 2.43 Å.", "In DD-RSH-CAM some of the charge is in a band at a charge of 0 and −1, so those are left out.", "The defect's own relaxation in DD-RSH-CAM gained 0.10 eV at +2, 0.01 eV at +1 and 0.35 eV at −2.", "These further numbers aren't settled. A state at a charge of 0 isn't counted, since some of the charge is in a band. If it is counted, then by DD-RSH-CAM's own states, at +2, +1, 0, −1 and −2, (+1/0) lies 0.58 eV inside the conduction band. The energy of so spread an electron depends on the cell. At its one k-point, the perfect crystal's lowest empty level lies 0.98 eV above the conduction-band bottom, and the electron gains up to 0.19 eV by exchange with itself."]}, "run_times": {"this_property": ["Our DFT code, r²SCAN DFPT permittivity and Born charges with their ground state (8 atoms, 245 k-points, 245-point k-mesh for the density and further k-points of its own for the field's response): 45 s on 16 vCPUs (AMD EPYC).", "Our DFT code, RPA@r²SCAN dielectric matrix at one q-point with its ground state (8 atoms, 4 k-points, 728 empty bands, 150 eV screening cutoff): 12 s on 16 vCPUs (AMD EPYC).", "Our DFT code, DD-RSH-CAM single point (8 atoms, 5×5×5 k-mesh): 60 s on 16 vCPUs (AMD EPYC).", "Our DFT code, DD-RSH-CAM's screened stand-in single point with band energies (8 atoms, 5×5×5 k-mesh, bands at 1 k-point): 94 s on 16 vCPUs (AMD EPYC).", "Our DFT code, r²SCAN single point (8 atoms, 75 k-points): 12 s on 4 vCPUs (Intel Xeon).", "Our DFT code, HSE06 single point with band energies (8 atoms, 5×5×5 k-mesh, bands at 1 k-point): 2.5 min on 16 vCPUs (Intel Xeon).", "Our DFT code, r²SCAN single point with band energies (8 atoms, 5×5×5 k-mesh, bands at 4 k-points): 17 s on 4 vCPUs (Intel Xeon).", "Our DFT code, r²SCAN DFPT Γ-point phonons, permittivity and Born charges with their ground state (8 atoms, 245 k-points, 245-point k-mesh for the density and further k-points of its own for the field's response): 2.4 min on 16 vCPUs (Intel Xeon).", "pydefect, finite-size charge corrections, 39 runs: 1 to 3 s each on 4 vCPUs (AMD EPYC), summing to 81 s.", "Its runs, timed or not, include those on the perfect crystal, and the semilocal search for the defect's structures."]}}